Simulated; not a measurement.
{"formula": "CaNiP2O7", "space_group": "P-1", "property": "phonon spectrum", "method": {"name": "harmonic phonons by finite displacements in r²SCAN+U", "program": "The DFT code for the forces and phonopy 4.13 for the interpolation, with our own scripts for the force constants and sums", "known_error": "In our tests of r²SCAN on magnetic insulators, mostly with a U, the highest optical frequency at Γ, without any longitudinal shift, was typically 1% from the measured one and at worst 35% (17 crystals), and the entropy, which lacks the spins' part, up to 22% too low (4)."}, "notes": ["The force constants are from frozen waves at 8 distinct wavevectors, on a superlattice that is at least 12 Å across.", "The LO–TO splitting is from Born charges and ε∞ found by perturbation theory with PBEsol+U, on the crystal as relaxed in PBEsol+U, with a U of 6.2 eV on Ni, so the longitudinal modes and the highest frequency are less sure than the rest.", "The optical frequencies at Γ are without the shift of the longitudinal modes.", "The sums over the modes are given whether or not the crystal survives to each temperature, and leave out anharmonicity, thermal expansion and the spins' part.", "An instability between the calculated wavevectors could be missed, as could a weak one to a uniform strain.", "The Debye temperature is that of a Debye spectrum with the same mean frequency, and can lie far from the usual one, which rests on the sound waves.", "The dispersion's lines are in the reciprocal axes of the conventional cell, and run from Γ up to the wave that doubles the primitive cell. A point with * is interpolated, which is least sure for the lowest branches, and can make a real mode imaginary. At ζ = 0 the longitudinal modes have their shift for that direction.", "Wavevectors q are in the reciprocal axes of the conventional cell.", "The remaining notes are on the crystal's structure and ground state.", "In our tests on oxides of divalent Mn or Ni, the gap in r²SCAN with a U was mostly too narrow, by up to 1.8 eV.", "r²SCAN+U can choose the wrong magnetic order, or give one to a crystal that really has none."], "caution": "The crystal's structure or ground state is in some doubt; see the notes after the results.", "structure": {"cell": {"a": 6.498, "b": 6.474, "c": 6.453, "alpha": 80.73, "beta": 83.99, "gamma": 68.14}, "sites": [["Ca", "2i", 0.2562, 0.2799, 0.4102], ["Ni", "2i", 0.2179, 0.9071, 0.8596], ["P", "2i", 0.2396, 0.7896, 0.3663], ["P", "2i", 0.3409, 0.3603, 0.8889], ["O", "2i", 0.1259, 0.9612, 0.1814], ["O", "2i", 0.1092, 0.6504, 0.473], ["O", "2i", 0.1884, 0.596, 0.9135], ["O", "2i", 0.25, 0.2212, 0.783], ["O", "2i", 0.3156, 0.8988, 0.5229], ["O", "2i", 0.4522, 0.2296, 0.0914], ["O", "2i", 0.459, 0.6075, 0.2756]], "relaxed_in": "r²SCAN+U (U = 2.4 eV on Ni)", "starting_structure": "a calculated one from the Materials Project"}, "values": {"has_imaginary_modes": false, "highest_frequency_cm-1": 1247, "optical_frequencies_at_gamma_cm-1": [97, 101, 116, 126, 130, 157, 162, 170, 175, 192, 198, 204, 208, 214, 216, 220, 221, 229, 245, 261, 271, 282, 287, 301, 307, 313, 313, 361, 363, 383, 387, 400, 414, 440, 458, 489, 493, 508, 510, 536, 540, 548, 560, 568, 579, 613, 621, 716, 738, 912, 912, 982, 986, 1023, 1041, 1041, 1060, 1086, 1113, 1156, 1164, 1171, 1182], "highest_longitudinal_frequency_at_gamma_cm-1": 1244, "frequencies_at_zone_boundary_cm-1": {"q = (0, 0, 1/2)": [52, 74, 82, 103, 127, 130, 138, 142, 157, 159, 167, 181, 186, 190, 199, 206, 212, 215, 221, 234, 254, 256, 264, 267, 277, 284, 288, 306, 317, 321, 361, 361, 384, 393, 406, 418, 442, 445, 482, 491, 508, 514, 530, 550, 553, 559, 592, 593, 618, 618, 714, 742, 917, 923, 985, 986, 1026, 1032, 1046, 1090, 1104, 1148, 1157, 1165, 1181, 1187], "q = (1/2, 1/2, 0)": [55, 81, 100, 118, 132, 141, 147, 153, 166, 170, 185, 186, 200, 202, 208, 212, 215, 216, 224, 229, 236, 236, 251, 258, 274, 278, 287, 299, 302, 330, 357, 359, 366, 385, 411, 414, 446, 454, 495, 500, 504, 508, 528, 546, 562, 571, 575, 590, 615, 617, 729, 736, 913, 921, 987, 990, 1026, 1034, 1053, 1059, 1081, 1100, 1158, 1182, 1198, 1229], "q = (1/2, 0, 0)": [60, 86, 89, 97, 111, 121, 143, 150, 155, 162, 171, 175, 183, 187, 191, 197, 213, 218, 228, 231, 236, 237, 258, 268, 281, 282, 296, 302, 311, 317, 359, 362, 382, 392, 399, 433, 448, 450, 489, 491, 510, 510, 535, 537, 556, 561, 581, 599, 620, 622, 728, 733, 915, 950, 983, 992, 1024, 1037, 1051, 1065, 1087, 1126, 1147, 1178, 1189, 1190], "q = (0, 1/2, 0)": [74, 79, 94, 103, 121, 139, 153, 161, 169, 173, 177, 180, 185, 193, 203, 214, 216, 221, 224, 235, 245, 248, 257, 259, 271, 278, 285, 296, 314, 314, 351, 367, 382, 392, 410, 411, 441, 447, 491, 505, 511, 512, 532, 541, 556, 562, 571, 577, 616, 626, 731, 733, 914, 917, 987, 988, 1035, 1038, 1047, 1061, 1079, 1102, 1154, 1173, 1197, 1247], "q = (1/2, 0, 1/2)": [86, 87, 102, 113, 114, 125, 133, 137, 151, 163, 173, 180, 186, 199, 208, 213, 217, 220, 225, 230, 231, 246, 259, 264, 272, 282, 295, 298, 309, 317, 358, 369, 378, 400, 403, 424, 439, 453, 484, 498, 505, 512, 528, 535, 558, 565, 572, 584, 626, 627, 718, 744, 918, 946, 984, 989, 1024, 1032, 1042, 1056, 1095, 1141, 1162, 1169, 1189, 1192], "q = (1/2, 1/2, 1/2)": [90, 94, 119, 130, 135, 139, 143, 148, 162, 171, 171, 176, 191, 192, 203, 209, 220, 224, 231, 233, 244, 248, 256, 262, 276, 281, 290, 294, 305, 312, 356, 365, 375, 397, 406, 409, 446, 459, 488, 493, 507, 508, 532, 539, 553, 569, 574, 582, 622, 622, 710, 750, 918, 920, 988, 990, 1025, 1026, 1047, 1058, 1088, 1115, 1152, 1188, 1195, 1227], "q = (0, 1/2, 1/2)": [101, 102, 127, 127, 134, 143, 146, 157, 157, 167, 178, 181, 187, 197, 209, 210, 210, 217, 228, 234, 235, 241, 262, 264, 268, 276, 287, 297, 309, 311, 361, 364, 389, 399, 408, 410, 438, 446, 486, 487, 508, 511, 538, 544, 549, 569, 569, 590, 618, 626, 720, 739, 914, 926, 983, 991, 1028, 1028, 1044, 1069, 1086, 1116, 1156, 1187, 1191, 1225]}, "dispersion_cm-1": {"(ζ, 0, 0)": {"ζ = 0": [0, 0, 0, 97, 101, 116, 130, 144, 157, 162, 170, 175, 192, 200, 204, 209, 214, 216, 220, 229, 231, 249, 271, 272, 287, 288, 301, 309, 313, 314, 361, 363, 383, 390, 400, 414, 440, 459, 489, 495, 508, 511, 540, 541, 560, 568, 579, 597, 620, 621, 718, 738, 912, 947, 983, 986, 1024, 1041, 1060, 1065, 1086, 1128, 1157, 1164, 1182, 1192], "ζ = 1/4*": [37, 48, 84, 104, 106, 110, 132, 142, 155, 158, 170, 181, 187, 193, 203, 209, 210, 219, 221, 224, 230, 250, 261, 270, 282, 288, 300, 307, 311, 317, 360, 364, 373, 395, 401, 425, 443, 454, 490, 493, 508, 510, 537, 539, 560, 563, 579, 598, 620, 622, 723, 736, 914, 949, 983, 989, 1024, 1039, 1055, 1065, 1086, 1127, 1150, 1172, 1185, 1192], "ζ = 1/2": [60, 86, 89, 97, 111, 121, 143, 150, 155, 162, 171, 175, 183, 187, 191, 197, 213, 218, 228, 231, 236, 237, 258, 268, 281, 282, 296, 302, 311, 317, 359, 362, 382, 392, 399, 433, 448, 450, 489, 491, 510, 510, 535, 537, 556, 561, 581, 599, 620, 622, 728, 733, 915, 950, 983, 992, 1024, 1037, 1051, 1065, 1087, 1126, 1147, 1178, 1189, 1190]}, "(0, ζ, 0)": {"ζ = 0": [0, 0, 0, 97, 106, 116, 128, 130, 157, 162, 170, 176, 192, 199, 204, 210, 214, 216, 220, 224, 229, 251, 270, 271, 282, 287, 301, 313, 313, 337, 363, 368, 383, 390, 400, 417, 440, 458, 489, 502, 508, 511, 538, 540, 553, 563, 568, 579, 617, 621, 724, 738, 912, 917, 984, 986, 1034, 1041, 1042, 1060, 1086, 1113, 1164, 1165, 1182, 1240], "ζ = 1/4*": [45, 52, 89, 108, 114, 120, 137, 143, 162, 166, 172, 177, 186, 197, 204, 211, 216, 219, 223, 228, 235, 248, 259, 265, 276, 283, 299, 307, 315, 327, 355, 368, 383, 390, 405, 415, 440, 453, 490, 503, 508, 511, 535, 542, 554, 562, 569, 578, 617, 624, 726, 737, 913, 917, 986, 987, 1034, 1039, 1045, 1061, 1082, 1108, 1158, 1169, 1191, 1244], "ζ = 1/2": [74, 79, 94, 103, 121, 139, 153, 161, 169, 173, 177, 180, 185, 193, 203, 214, 216, 221, 224, 235, 245, 248, 257, 259, 271, 278, 285, 296, 314, 314, 351, 367, 382, 392, 410, 411, 441, 447, 491, 505, 511, 512, 532, 541, 556, 562, 571, 577, 616, 626, 731, 733, 914, 917, 987, 988, 1035, 1038, 1047, 1061, 1079, 1102, 1154, 1173, 1197, 1247]}, "(0, 0, ζ)": {"ζ = 0": [0, 0, 0, 97, 101, 116, 130, 132, 157, 162, 170, 179, 192, 198, 204, 210, 214, 219, 220, 229, 239, 255, 262, 271, 282, 287, 301, 310, 313, 341, 363, 363, 383, 387, 400, 414, 440, 458, 489, 493, 508, 510, 540, 542, 551, 568, 579, 591, 614, 621, 720, 738, 912, 925, 982, 986, 1023, 1041, 1060, 1086, 1088, 1136, 1164, 1167, 1182, 1188], "ζ = 1/4*": [29, 43, 86, 88, 112, 124, 135, 141, 159, 161, 167, 171, 188, 194, 203, 207, 213, 220, 225, 237, 243, 248, 264, 267, 282, 286, 294, 309, 318, 330, 360, 363, 385, 389, 403, 415, 440, 452, 486, 492, 508, 511, 535, 547, 551, 565, 585, 593, 615, 621, 717, 740, 914, 925, 983, 986, 1023, 1038, 1051, 1087, 1098, 1141, 1163, 1165, 1180, 1188], "ζ = 1/2": [52, 74, 82, 103, 127, 130, 138, 142, 157, 159, 167, 181, 186, 190, 199, 206, 212, 215, 221, 234, 254, 256, 264, 267, 277, 284, 288, 306, 317, 321, 361, 361, 384, 393, 406, 418, 442, 445, 482, 491, 508, 514, 530, 550, 553, 559, 592, 593, 618, 618, 714, 742, 917, 923, 985, 986, 1026, 1032, 1046, 1090, 1104, 1148, 1157, 1165, 1181, 1187]}}, "density_of_states": {"bin_width_cm-1": 100, "percent_of_modes": [4, 18, 20, 10, 9, 12, 3, 3, 0, 6, 8, 6, 1]}, "mean_frequency_cm-1": 489, "mean_frequency_by_element_cm-1": {"Ca": 210, "Ni": 202, "P": 643, "O": 526}, "debye_temperature_of_the_mean_frequency_K": 938, "widest_gap_cm-1": 159, "branch_groups": [{"branches": 38, "range_cm-1": [0, 461], "kinetic_energy_percent": {"O": 58, "Ca": 15, "Ni": 16, "P": 11}}, {"branches": 4, "range_cm-1": [482, 514], "kinetic_energy_percent": {"O": 80, "P": 18}}, {"branches": 8, "range_cm-1": [528, 628], "kinetic_energy_percent": {"O": 75, "P": 23}}, {"branches": 2, "range_cm-1": [710, 750], "kinetic_energy_percent": {"O": 55, "P": 45}}, {"branches": 2, "range_cm-1": [909, 971], "kinetic_energy_percent": {"O": 79, "P": 21}}, {"branches": 2, "range_cm-1": [982, 995], "kinetic_energy_percent": {"O": 95}}, {"branches": 10, "range_cm-1": [1022, 1247], "kinetic_energy_percent": {"O": 63, "P": 37}}], "zero_point_energy_meV_per_atom": 90.9, "vibrational_free_energy_meV_per_atom": {"50 K": 91, "100 K": 90, "200 K": 83, "298 K": 69, "600 K": -3, "1000 K": -151}, "vibrational_entropy_J_per_K_mol_atoms": {"50 K": 0.8, "100 K": 3.6, "200 K": 10.2, "298 K": 16.0, "600 K": 29.4, "1000 K": 41.0}, "isochoric_heat_capacity_J_per_K_mol_atoms": {"50 K": 2.0, "100 K": 6.5, "200 K": 12.7, "298 K": 16.4, "600 K": 21.6, "1000 K": 23.5}, "isochoric_specific_heat_at_298_K_J_per_g_K": 0.661, "mean_on_site_force_constant_N_per_m": {"Ca": 131, "Ni": 167, "P": 1021, "O": 362}, "rms_displacement_along_one_axis_at_298_K_Å": {"Ca": 0.097, "Ni": 0.077, "P": 0.069, "O": 0.089}, "rms_displacement_along_one_axis_at_0_K_Å": {"Ca": 0.051, "Ni": 0.041, "P": 0.04, "O": 0.057}, "rms_displacement_by_axis_at_298_K_Å": {"Ca": {"a": 0.111, "b": 0.093, "c": 0.098}, "Ni": {"a": 0.074, "b": 0.078, "c": 0.08}, "P": {"a": 0.071, "b": 0.067, "c": 0.07}, "O": {"a": 0.091, "b": 0.087, "c": 0.091}}}, "ground_state": {"method": "r²SCAN+U", "program": "dft", "energy_above_hull_meV_per_atom": 6, "magnetic_order": "antiferromagnetic"}, "notes_on_the_results": {"notes": ["The zone's boundary is listed only where a wave doubles the cell. The softest mode there has 39% of its kinetic energy on O, 22% on Ca, 21% on Ni and 17% on P.", "The forces are those of its calculated antiferromagnetic order at 0 K.", "The remaining notes are on the crystal's structure and ground state.", "The crystal's relaxation moved far from the starting structure."]}, "run_times": {"this_property": ["r²SCAN+U single point, 298 runs (spin-polarised): from 37 s (44 atoms, 32 k-points) to 2.8 min (88 atoms, 16 k-points) on 16 vCPUs (AMD EPYC), summing to 7.8 h.", "PBEsol+U single point, 2 runs (44 atoms, spin-polarised): 23 s (24 k-points) and 34 s (90 k-points) on 16 vCPUs (AMD EPYC).", "PBEsol+U relaxation (44 atoms, 24 k-points, spin-polarised, 8 steps): 31 s on 16 vCPUs (AMD EPYC).", "PBEsol+U single point with band energies, 2 runs (44 atoms, 90 k-points, spin-polarised): 63 s (bands at 29 k-points) and 1.8 min (bands at 107 k-points) on 16 vCPUs (AMD EPYC).", "PBEsol+U DFPT permittivity and Born charges with their ground state (44 atoms, 24 k-points, spin-polarised): 12 min on 16 vCPUs (AMD EPYC).", "phonopy, phonon spectrum and thermal properties from given force constants (22 atoms): 11 s on 4 vCPUs (AMD EPYC).", "phonopy, phonon density of states from given force constants (22 atoms): 5 s on 4 vCPUs (AMD EPYC).", "phonopy, phonon dispersion from given force constants (22 atoms): 2 s on 4 vCPUs (AMD EPYC).", "Together these used 129 vCPU-hours."]}}